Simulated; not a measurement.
{"fragment": "CH3", "formula": "CH3", "covered_by": "CH3*, 8 in the cell, or 7.5 a nm²", "face": "Rh(211)", "about": "Part of a network of reactions for the thermal atomic layer deposition of Rh on itself. The slab was cut from the crystal at rev-vdW-DF2's lattice (a = 3.811 Å), and is 8.4 Å thick, with its lowest 50% of atoms held. It has (111) terraces three atoms wide, between (100) steps. In rev-vdW-DF2's tests of this slab with Cl, CO and an adatom, a finer k-mesh than the energies' moved an energy of adsorption by up to 0.02 eV (1.3%), a wider cell (where the site was the same) by 0.006 eV (0.4%), and more held layers by 0.03 eV (1.7%), where the percentages are of those energies' mean size. The clean slab has no moment in rev-vdW-DF2, but r²SCAN+rVV10 has a magnetic state that is 2 meV an atom lower, which isn't used.", "method": "Plane-wave PAW DFT in our DFT code. rev-vdW-DF2 made the structures and vibrations, from starts that learned potentials proposed, and r²SCAN+rVV10, optB88-vdW and RPBE are single points on those structures. optB88-vdW is close kin to rev-vdW-DF2, so their agreement shows little. RPBE has no dispersion, so it binds large fragments too weakly, to the slab and to each other. A star marks what is adsorbed. Energies are electronic, with no zero-point energy unless they say so. PET-MAD ran with D3 dispersion. The slab is Rh72, with its lowest 36 atoms held, in a cell of 1.07 nm² by 25 Å, with a dipole correction. Its k-mesh is 2×2 shifted for structures and 3×3 for energies, which are extrapolated from a Gaussian smearing of 0.2 eV. Each energy had a search for lower electronic states. rev-vdW-DF2's also tested for a magnet, and the other methods have spin only where it found one. In a bond or a structure the slab's atoms are marked (s) and the layer's (l), and z is from the slab's highest atom under the layer alone. Atoms count as bonded within 1.22 times the sum of their covalent radii plus 0.1 Å, and hollows of different stacking aren't told apart. Wavenumbers are with the slab held still, so by the reduced mass the stretch of a bond to one of its atoms is too low, by up to about half where that atom is much the lighter. The layer is held still too, so the stretch of a heavy atom's bond to one of its light atoms can be several times too low. The layer's copies are spectators, and whatever the equation names is added to them. Every structure has that same count, which stay whole on the slab but are arranged anew, and its energy is taken against the layer alone, as its own search arranged it, which needn't be the lowest way. What is added can squeeze the spectators into the rest of a small cell, which can cost more than on a wide face at this coverage. Only a metal atom that is added, bare or in a complex, may bond to spectators, and not if one of its ligands is their like. Any other bond to one counts as another species, and so as another step. Whether such a layer would form, or last at a process's temperature, isn't tested here.", "the_layer_alone_in_rev-vdW-DF2": {"copies_by_their_bonds": {"C to 1 Rh": 6, "C to 2 Rh; H to 1 Rh": 2}}, "known_errors": ["Against 9 binding energies of H, O and small molecules on Ru, Rh and Ir, derived from measurements, the mean absolute error was 0.33 eV (29% of the mean size) in rev-vdW-DF2, 0.49 (43%) in r²SCAN+rVV10, 0.33 (29%) in optB88-vdW and 0.29 (25%) in RPBE. In rev-vdW-DF2, all of them were too strong. RPBE's error is mostly that of NH₃ and two alkanes, which it binds too weakly or not at all. In rev-vdW-DF2, 7 differences between them of over 0.2 eV (0.61 on average) were 25% off, and 100% had the right sign. So rev-vdW-DF2 missed our pass mark (0.2 eV and 25%, with differences under 50% off and 85% right in sign). Trends between faces are barely tested. No measured case had a halogen, a precursor or a large ligand, or was on Mo or a compound.", "That check is of clean faces. Among spectators only two values were checked, water's binding among O on Ru and CO's barrier to burning among O on Rh (with 0.44 of a layer, against the measured 0.5), and the mean absolute error was 0.18 eV (20% of the mean size) in rev-vdW-DF2, 0.33 (37%) in r²SCAN+rVV10, 0.18 (21%) in optB88-vdW and 0.27 (30%) in RPBE. These are too few for a pass.", "A lower arrangement may exist. A fragment that is no step's reactant has seldom had such a start.", "Of 161 random states and tops on covered faces, a search twice as long from another seed found one lower by over 0.1 eV for 29 (18%), by 1.12 eV at most, and only a higher one for 25. It found one for 1 of the 2 that had none.", "In 14 random cases with no spin in the narrower cells, VASP's r²SCAN+rVV10 gave the saddles' heights over their two ends within 0.008 eV of this program's on average (1.0% of their mean size), and 0.04 eV at worst."], "search": "The learned potential PET-MAD relaxed 68 starts, and then 32 changes to the lowest. Some were set aside, as a spectator broke up (11 starts); a spectator rose out of contact with the slab (5 starts). Another learned potential relaxed the lowest again. DFT relaxed 6 of the proposed structures.", "reaction": "CH3(g) → CH3*", "its_energy_eV": {"covered": {"rev-vdW-DF2": -1.31, "r²SCAN+rVV10": -1.25, "optB88-vdW": -1.23, "RPBE": -0.4, "range": "0.91 eV, 87% of their mean size (0.08 eV without RPBE)", "signs": "agree"}, "clean": {"rev-vdW-DF2": -2.43, "r²SCAN+rVV10": -2.4, "optB88-vdW": -2.35, "RPBE": -1.88}}, "rise_from_the_clean_face_eV": {"rev-vdW-DF2": 1.11, "r²SCAN+rVV10": 1.15, "optB88-vdW": 1.11, "RPBE": 1.49, "range": "0.38 eV, 31% of their mean size (0.04 eV without RPBE)", "signs": "agree"}, "in_rev-vdW-DF2": {"bonded": "C to 1 Rh", "bonded_on_the_clean_face": "C to 2 Rh; H to 1 Rh", "bonds_to_the_slab_Å": {"C1–Rh(s)": [2.06]}, "own_bonds_Å": {"C1–H2": 1.09, "C1–H3": 1.09, "C1–H4": 1.1}, "bader_charge_e": -0.14, "bader_charges_e": {"C1": -0.15, "H2": 0.0, "H3": 0.0, "H4": 0.0}, "work_function_eV": {"the_layer_alone": 4.63, "with_it": 4.65}, "wavenumbers_cm-1": "190 200 349 466 629 666 1103 1367 1403 2940 3036 3069", "to_the_nearest_spectators_Å": ["H2–H(l) 2.04", "H3–H(l) 2.16", "H2–H(l) 2.17"], "structure_Å": "C1 0.00 0.00 1.69; H2 1.09 -0.10 1.72; H3 -0.30 1.05 1.76; H4 -0.45 -0.59 2.50; Rh(s) -0.80 -0.82 -0.03; H(l) 2.26 1.53 1.31; H(l) -2.31 1.36 2.50; H(l) 2.00 -1.93 2.45"}, "run_times": ["a search for a fragment's layers with the learned potential PET-MAD (136 atoms): 6,248 s on 16 vCPUs (AMD EPYC).", "anneals by molecular dynamics, and relaxations with a learned potential, and not DFT, 2 runs (104 to 108 atoms): 113 to 142 s each on one shared H100.", "relaxations with a learned potential, and not DFT, 3 runs (104 to 108 atoms): 2 to 3 s each on one shared H100.", "rev-vdW-DF2 relaxation of a slab in our DFT code, 14 runs (104 to 108 atoms): 44 to 422 s each on 16 vCPUs (AMD EPYC, Intel Xeon).", "rev-vdW-DF2 single point on a slab in our DFT code, with a search for lower electronic states, 4 runs (104 to 108 atoms): 39 to 958 s each on 16 vCPUs (AMD EPYC, Intel Xeon).", "a search for a fragment's poses with the learned potential PET-MAD (76 atoms): 117 s on 16 vCPUs (AMD EPYC).", "a search for a fragment's poses among spectators with the learned potential PET-MAD (108 atoms): 375 s on 16 vCPUs (Intel Xeon).", "r²SCAN+rVV10 single point on a slab in our DFT code, with a search for lower electronic states, 2 runs (104 to 108 atoms): 203 to 259 s each on 16 vCPUs (AMD EPYC).", "optB88-vdW single point on a slab in our DFT code, with a search for lower electronic states, 2 runs (104 to 108 atoms): 80 to 93 s each on 16 vCPUs (AMD EPYC).", "RPBE single point on a slab in our DFT code, with a search for lower electronic states, 2 runs (104 to 108 atoms): 59 to 72 s each on 16 vCPUs (AMD EPYC).", "rev-vdW-DF2 force constants of an adsorbate by finite differences in our DFT code (108 atoms): 574 s on 16 vCPUs (AMD EPYC)."]}